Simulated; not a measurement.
{"formula": "Na3Cr3SiSe8", "space_group": "R-3m", "property": "a calculation that gave no result", "of": {"calculation": "magnetocrystalline anisotropy", "settings": {"functional": "r2SCAN", "self-consistent": false}}, "method": {"name": "magnetocrystalline anisotropy, for the crystal as relaxed in r²SCAN", "program": "dft"}, "notes": ["The remaining notes are on the crystal's structure and ground state.", "r²SCAN can choose the wrong magnetic order, or give one to a crystal that really has none."], "caution": "The crystal's structure or ground state is in some doubt; see the notes after the results.", "structure": {"cell": {"a": 7.36, "c": 20.841}, "sites": [["Na", "9d", 0.5, 0, 0.5], ["Cr", "9e", 0.5, 0, 0], ["Si", "3a", 0, 0, 0], ["Se", "6c", 0, 0, 0.2659], ["Se", "18h", 0.1628, 0.8372, 0.0659]], "relaxed_in": "r²SCAN", "starting_structure": "a calculated one from the Alexandria database"}, "ground_state": {"method": "r²SCAN", "program": "dft", "energy_above_hull_meV_per_atom": 19, "magnetic_order": "antiferromagnetic"}, "notes_on_the_results": {"notes": ["The anisotropy is not settled, since the spins' response to spin–orbit coupling comes out unstable. An unstable response may be the method's fault, or the calculated collinear order may be no minimum.", "The remaining notes are on the crystal's structure and ground state.", "In its magnetic order, a distortion strains the crystal by up to 0.2% and shifts atoms by up to 0.02 Å, which is averaged out in the structure that is given.", "Without a U, the gap in r²SCAN of a compound with moments on an open d shell can be several times too narrow."]}, "run_times": {"this_calculation": ["r²SCAN single point with force-theorem magnetic anisotropy, stopped by an error, 3 runs (30 atoms, 24 k-points, spin-polarised): 9.3 to 11 min each on 16 vCPUs (Intel Xeon), summing to 30 min."]}}